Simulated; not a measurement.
{"formula": "Ca4Cu3Sb8", "space_group": "P-4m2", "property": "Mössbauer parameters", "of": {"nucleus": "121Sb"}, "method": {"name": "r²SCAN+rVV10", "program": "dft", "known_error": "In our tests its isomer shifts missed 16 measured ones by 0.5 mm/s on average, and its quadrupole couplings missed 83 measured ones of various elements, three of them Sb's, by 10% in the median."}, "notes": ["The parameters are for atoms at rest. Velocities are for the γ ray of 37.13 keV. The coupling is eQVzz, for the ground level's tabulated quadrupole moment Q of −543 mb (Stone, IAEA, INDC(NDS)-0833, 2021). A site's number counts its element's sites in the structure's order.", "The isomer shift is against InSb, from the density at the nucleus by a straight line that is fitted to the measured shifts of 16 sites. In our tests that line put InSb itself at +0.47 mm/s, and not at zero. How well it ranks similar crystals hasn't been tested.", "Spin–orbit coupling is left out, which can move the gradients at and beside Sb. In our tests it moved some heavy elements' by next to nothing, and Bi's in Bi₂Se₃ by over half.", "Where the asymmetry is near 1, the signs and Vzz's axis say little."], "caution": "Some of these results are doubtful; see the notes after them.", "values": {"sites": {"Sb1": {"isomer_shift_mm_per_s": -1.67, "quadrupole_coupling_mm_per_s": 15.18, "Vzz_1e21_V_per_m2": -34.6, "asymmetry": 0.01, "Vzz_axis": "along c"}, "Sb2": {"isomer_shift_mm_per_s": -1.61, "quadrupole_coupling_mm_per_s": 15.53, "Vzz_1e21_V_per_m2": -35.4, "asymmetry": 0.05, "Vzz_axis": "along c"}, "Sb3": {"isomer_shift_mm_per_s": 0.06, "quadrupole_coupling_mm_per_s": -4.49, "Vzz_1e21_V_per_m2": 10.2, "asymmetry": 0.95, "Vzz_axis": "along c"}, "Sb4": {"isomer_shift_mm_per_s": 0.73, "quadrupole_coupling_mm_per_s": -3.73, "Vzz_1e21_V_per_m2": 8.5, "asymmetry": 0.09, "Vzz_axis": "along c"}}, "mean_isomer_shift_mm_per_s": -0.62}, "structure": {"cell": {"a": 4.333, "c": 19.914}, "sites": [["Ca", "2g", 0, 0.5, 0.1232], ["Ca", "2g", 0, 0.5, 0.6178], ["Cu", "1a", 0, 0, 0], ["Cu", "1b", 0.5, 0.5, 0], ["Cu", "1c", 0.5, 0.5, 0.5], ["Sb", "2e", 0, 0, 0.2514], ["Sb", "2f", 0.5, 0.5, 0.2539], ["Sb", "2g", 0, 0.5, 0.4367], ["Sb", "2g", 0, 0.5, 0.927]], "relaxed_in": "r²SCAN+rVV10", "starting_structure": "a calculated one from the Alexandria database"}, "ground_state": {"method": "r²SCAN+rVV10", "program": "dft", "energy_above_hull_meV_per_atom": 60, "magnetic_order": "none"}, "notes_on_the_results": {"notes": ["At Sb3, a coarser mesh of k-points changes the quadrupole coupling by 0.24 mm/s.", "By Löwdin's projections, Sb1's valence shell holds 1.71 s and 3.43 p electrons, of which the p orbital along the axis of Vzz holds 1.43 electrons, and the two across it 1.00 each on average; Sb2's valence shell holds 1.71 s and 3.44 p electrons, of which the p orbital along the axis of Vzz holds 1.44 electrons, and the two across it 1.00 each on average; Sb3's valence shell holds 1.67 s and 3.81 p electrons, of which the p orbital along the axis of Vzz holds 1.20 electrons, and the two across it 1.30 each on average. These counts move charge from anions to cations, so they compare only between sites with like neighbours, and to about 0.03 electron. In our tests such counts followed large changes of a gradient, but not always those of about 10%. In a few test crystals an s electron was worth about −19 mm/s of shift, and a p electron +1."]}, "run_times": {"this_property": ["r²SCAN+rVV10 single point with electric field gradients, 2 runs (15 atoms): 13 s (256 k-points) and 48 s (484 k-points) on 16 vCPUs.", "r²SCAN+rVV10 single point (15 atoms, 256 k-points): 66 s on 16 vCPUs (Intel Xeon).", "Together these used 34 vCPU-minutes."]}}